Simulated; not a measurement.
{"title": "On bare amorphous Al₂O₃, one Al atom takes 2 acac", "sort": "removal by an acid", "process": "A model of a step in thermal atomic layer etching. Materials and reagents are varied systematically, so this pair needn't be a known or workable etch.", "surface": "bare amorphous Al₂O₃. The reacting atom is one of the top Al atoms, chosen for its low coordination. It starts with 3 O as neighbours.", "notation": "Each energy is that of its equation's right side less the left, so it's negative where energy is released. What isn't in square brackets is a gas. acac is acetylacetonate.", "series": [{"series": "On oxides, a metal atom takes 2 acac", "what_changes": "the surface", "here": "bare amorphous Al₂O₃"}, {"series": "On bare amorphous Al₂O₃, one Al atom takes 2 of an anionic ligand", "what_changes": "the ligand", "here": "acac"}, {"series": "On bare amorphous Al₂O₃, one Al atom takes one acac after another", "what_changes": "their number", "here": 2}], "method": {"slab": "The slab was cut from a glass that the learned potential PET-MAD-S 1.6 quenched from the melt, and that r²SCAN+rVV10 relaxed to zero stress. Its lower part is held, and carries three split water molecules. That potential placed the water, and annealed the slab, and r²SCAN+rVV10 then chose among several forms. For this record DFT relaxed all but the 52 held atoms of the slab's 99 (Al₃₆H₆O₅₇), in a periodic cell of 10.36 by 10.70 Å at 90° (1.11 nm²) that is 30 Å high.", "dft": "Plane-wave PAW DFT in our DFT code, with a cutoff of 570 eV (around which the plane waves fade out), the Γ point alone, Gaussian smearing of 0.02 eV and a dipole correction. Each gas is one molecule in a box, at the same cutoff. Structures were converged on r²SCAN+rVV10's own forces, to 0.03 eV/Å unless a doubt says otherwise, by our optimiser, in which a learned potential only chooses the next point. Each energy is then a single point with a search for lower electronic states, magnetic ones included. The values in HSE06-D3(BJ), rev-vdW-DF2, RPBE and ωB97M-V are such single points on r²SCAN+rVV10's structures, and not those methods' own minima or saddles. RPBE has no dispersion term, so can put a state that dispersion binds, as it does a large adsorbed molecule, far too high.", "search": "Each changed surface was searched with the potential PET-MAD-S 1.6, learned from r²SCAN without spin, with D3(BJ) added, in 432 to 576 relaxations from random starts, short hot dynamics, ligands placed anew, hops of anions and hops of protons. Only forms in which every ligand is whole and bonded to the reacting atom, and no other metal atom has moved by over 1.6 Å, were counted. Those counts include a deeper search, from new starts and with more moves of anions, for the surface with 1 acac on its Al atom and 1 H on its O atoms and the surface with 2 acac on its Al atom and 2 H on its O atoms. Molecules' shapes and spins were searched with the learned potential OrbMol-v2. DFT relaxed the lowest one or few of each, and its own lowest is given. A lower form may exist."}, "known_errors": ["This sort missed our check against whether acetylacetone etches oxide powders continuously, a little or not at all, which tests only an order. Over 9 cases, the energy of an atom's whole removal from one flat face in r²SCAN+rVV10 put 7 of 20 like pairs (35%) in the measured order, where the mark was 75% and chance gives 50%. So these energies alone don't tell which oxides an acid etches. No other acid was tested. Split afterwards, 4 of 6 pairs of one valence were right, but only 3 of the other 14. The likely reason is that these energies lack the entropy of the gas that is used up, and so favour a metal that takes more ligands.", "A search with twice the effort and another seed led DFT to a form of one of the changed surfaces over 0.1 eV lower in 11 of 46 repeated cases (by up to 1.33 eV). Those repeats were made without any deeper search. On halides, slabs with 1.5 to 2.1 times the atoms changed 12 cases' energies by 0.076 eV on average (2.1% of their mean size), and by at most 0.22. VASP, on the same structures and where it found the same total moments, changed 26 cases' energies by 0.035 eV on average (1.3% of their mean size), and by at most 0.18. A finer k-mesh changed 24 cases' energies by 0.007 eV on average (0.2% of their mean size), and by at most 0.08.", "With two or more ligands on the atom, one search alone can miss a far lower form. ", "Molecules and crystals passed our check of the changes between like cases, against measured or tabulated enthalpies, which include the vibrations that these energies lack. r²SCAN+rVV10's mean errors, with their shares of the enthalpies' mean size, were 0.17 eV (5%) for 19 sublimations of halides, 0.10 eV (9%) for 13 gaseous dimers and adducts, 0.31 eV (33%) for 9 gas reactions that each exchange two to four F for Cl (half of it from InF₃ alone) and 0.33 eV (35%) for 4 reactions that form gaseous acetylacetonates. In the first two groups its values mostly lie above the enthalpies. On r²SCAN+rVV10's structures the four shares were 4, 8, 50 and 52% in HSE06-D3(BJ); 11, 10, 39 and 46% in rev-vdW-DF2; 43, 42, 41 and 53% in RPBE; 4, 5, 35 and 24% in ωB97M-V.", "Energies are electronic ones, extrapolated to no smearing, with no zero-point, thermal or entropy terms and no spin–orbit coupling. They hold for this slab and coverage, and the slab's size wasn't varied for this case.", "These are differences between minima. No barrier was calculated, nor any decomposition of the ligands, and each gas is the one written molecule, though some would condense or form larger ones."], "doubts": ["This is one patch of 1.1 nm² of one glass, whose sites differ from each other and from other patches'."], "values": [{"quantity": "energy to take up the last ligand from its acid", "definition": "[the surface with 1 acac on its Al atom and 1 H on its O atoms] + Hacac → [the surface with 2 acac on its Al atom and 2 H on its O atoms]", "eV": {"r²SCAN+rVV10": -2.1, "HSE06-D3(BJ)": -2.08, "rev-vdW-DF2": -1.64, "RPBE": -0.36, "ωB97M-V": -2.13}, "agreement": "The 4 methods with dispersion agree on the sign, and span 0.49 eV, or 23% of r²SCAN+rVV10's value. RPBE, without dispersion, has the same sign as r²SCAN+rVV10."}], "notes": ["In the search for the surface with 2 acac on its Al atom and 2 H on its O atoms, the learned potential met a form 0.48 eV below its own lowest, in which a ligand was no longer bonded to the reacting atom, and which DFT didn't calculate. That form was passed over, so the state may be metastable."], "states": {"about": "All of these are r²SCAN+rVV10's, unless a key names another method. An atom's number is its place in the cell, and a bonded neighbour is any atom within about 1.3 times the sum of the covalent radii. A slab's gap and edges are those of the whole thin slab at its k-points, surface states and underside included, so they aren't the material's own. The dipole is the whole cell's, and is positive where its positive end is on top. Numbers differ from state to state. Positions are those of the reacting atom, its ligands and their bonded neighbours, or of the atoms around a vacancy, with the vacuum along +z.", "each": [{"state": "the starting surface", "formula": "Al₃₆H₆O₅₇", "bonded_neighbours_Å": {"Al88": "O71 1.67, O82 1.67, O61 1.76"}, "bonds_that_tie_it_to_the_surface_Å": {"Al88": [1.67, 1.67, 1.76]}, "bader_charges_e": {"Al88": 2.54}, "gap_eV": {"r²SCAN+rVV10": 4.33, "HSE06-D3(BJ)": 5.39}, "band_edges_from_the_vacuum_eV": {"r²SCAN+rVV10": {"highest_filled": -7.2, "lowest_empty": -2.87}, "HSE06-D3(BJ)": {"highest_filled": -8.03, "lowest_empty": -2.64}}, "dipole_e_Å": -0.65, "positions_Å": "O61 0.70 5.59 14.79; O71 -1.60 6.80 16.09; O82 1.18 8.15 15.52; Al88 -0.02 6.99 15.59"}, {"state": "the surface with 1 acac on its Al atom and 1 H on its O atoms", "formula": "Al₃₆C₅H₁₄O₅₉", "other_starts_relaxed_by_dft_lie_higher_by_eV": [0.39], "bonded_neighbours_Å": {"Al88": "O82 1.71, O61 1.76, O106 1.79, O71 1.81", "H114": "O71 0.96"}, "bonds_that_tie_it_to_the_surface_Å": {"Al88": [1.71, 1.76, 1.81]}, "ligands'_bonds_to_metal_atoms_Å": ["acac: O100–Al75 1.78, O106–Al88 1.79"], "rise_from_its_starting_place_Å": 0.4, "bader_charges_e": {"Al88": 2.59, "O100": -1.39, "O106": -1.38, "sum over the ligands": -0.87}, "gap_eV": {"r²SCAN+rVV10": 3.3, "HSE06-D3(BJ)": 4.44}, "dipole_e_Å": 0.21}, {"state": "the surface with 2 acac on its Al atom and 2 H on its O atoms", "formula": "Al₃₆C₁₀H₂₂O₆₁", "other_starts_relaxed_by_dft_lie_higher_by_eV": [0.3, 0.3, 0.33, 0.41], "bonded_neighbours_Å": {"Al88": "O61 1.83, O71 1.88, O121 1.89, O115 1.90, O100 1.94, O82 2.06", "H114": "O82 0.96", "H129": "O71 0.96"}, "bonds_that_tie_it_to_the_surface_Å": {"Al88": [1.83, 1.88, 2.06]}, "ligands'_bonds_to_metal_atoms_Å": ["acac: O100–Al88 1.94, O106–Al75 1.78", "acac: O115–Al88 1.90, O121–Al88 1.89"], "rise_from_its_starting_place_Å": 0.83, "bader_charges_e": {"Al88": 2.62, "O100": -1.31, "O106": -1.39, "O115": -1.34, "O121": -1.35, "sum over the ligands": -1.77}, "gap_eV": {"r²SCAN+rVV10": 3.32, "HSE06-D3(BJ)": 4.49}, "band_edges_from_the_vacuum_eV": {"r²SCAN+rVV10": {"highest_filled": -5.25, "lowest_empty": -1.93}, "HSE06-D3(BJ)": {"highest_filled": -6.04, "lowest_empty": -1.55}}, "dipole_e_Å": 0.61, "positions_Å": "O61 0.84 5.64 14.85; O71 -1.47 6.72 15.99; Al75 -1.56 2.74 14.86; O82 1.24 8.06 15.59; Al88 0.33 6.41 16.43; O100 -0.30 4.75 17.20; C101 -0.22 4.06 18.25; C102 0.73 4.47 19.34; C103 -0.99 2.89 18.49; C104 -1.96 2.32 17.67; C105 -2.74 1.13 18.14; O106 -2.27 2.74 16.50; H107 0.54 3.94 20.27; H108 1.75 4.25 19.01; H109 0.67 5.54 19.51; H110 -0.85 2.41 19.45; H111 -2.50 0.83 19.16; H112 -3.81 1.36 18.05; H113 -2.55 0.30 17.46; H114 0.76 8.90 15.65; O115 2.06 6.01 17.11; C116 2.77 6.70 17.91; C117 4.21 6.33 18.02; C118 2.25 7.76 18.67; C119 0.91 8.12 18.63; C120 0.41 9.27 19.45; O121 0.02 7.53 17.92; H122 4.58 6.41 19.04; H123 4.80 7.02 17.40; H124 4.37 5.32 17.63; H125 2.92 8.31 19.31; H126 -0.49 8.97 20.00; H127 0.12 10.08 18.78; H128 1.16 9.64 20.15; H129 -1.83 7.49 16.45"}, {"state": "Hacac", "formula": "C₅H₈O₂", "bonded_neighbours_Å": {"H1": "O8 1.03"}, "bader_charges_e": {"H1": 0.65, "O8": -1.2}}]}, "run_times": ["r²SCAN+rVV10 relaxation in our DFT code, with the learned potential PET-MAD choosing the steps, 8 runs (99 to 129 atoms): 41 to 179 s each on 16 vCPUs (AMD EPYC, Intel Xeon).", "r²SCAN+rVV10 single point in our DFT code, with a search for lower electronic states, 8 runs (99 to 129 atoms): 48 to 74 s each on 16 vCPUs (AMD EPYC, Intel Xeon).", "search for low forms with the learned potential PET-MAD and D3(BJ), 6 runs (101 to 129 atoms): 1,622 to 4,134 s each on 16 vCPUs (AMD EPYC, Intel Xeon).", "search for low forms with the learned potential PET-MAD and D3(BJ), 2 runs (99 atoms): 2,168 to 2,262 s each on 32 vCPUs (AMD EPYC).", "rev-vdW-DF2 single point in our DFT code, with a search for lower electronic states, 3 runs (99 to 129 atoms): 41 to 120 s each on 16 vCPUs (AMD EPYC, Intel Xeon).", "RPBE single point in our DFT code, with a search for lower electronic states, 3 runs (99 to 129 atoms): 32 to 65 s each on 16 vCPUs (AMD EPYC, Intel Xeon).", "HSE06-D3(BJ) single point in our DFT code, with a search for lower electronic states, 2 runs (99 to 114 atoms): 12 to 18 s each on one H200.", "ωB97M-V single point in our DFT code, with a search for lower electronic states, 2 runs (99 to 114 atoms): 24 to 25 s each on one H200.", "HSE06-D3(BJ) single point in our DFT code, with a search for lower electronic states (129 atoms): 179 s on 16 vCPUs (AMD EPYC).", "ωB97M-V single point in our DFT code, with a search for lower electronic states (129 atoms): 467 s on 16 vCPUs (AMD EPYC).", "search for a molecule's low forms with the learned potential OrbMol-v2 (15 atoms): 105 s on 8 vCPUs (AMD EPYC).", "r²SCAN+rVV10 relaxation of a molecule in our DFT code, with the learned potential OrbMol-v2 choosing the steps (15 atoms): 28 s on 16 vCPUs (AMD EPYC).", "r²SCAN+rVV10 single point of a molecule in our DFT code, with a search for lower electronic states (15 atoms): 48 s on 8 vCPUs (AMD EPYC).", "rev-vdW-DF2 single point of a molecule in our DFT code, with a search for lower electronic states (15 atoms): 30 s on 8 vCPUs (AMD EPYC).", "RPBE single point of a molecule in our DFT code, with a search for lower electronic states (15 atoms): 18 s on 8 vCPUs (AMD EPYC).", "HSE06-D3(BJ) single point of a molecule in our DFT code, with a search for lower electronic states (15 atoms): 13 s on one H200.", "ωB97M-V single point of a molecule in our DFT code, with a search for lower electronic states (15 atoms): 21 s on one H200."]}